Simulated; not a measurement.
{"formula": "GaAl3As4", "space_group": "P-43m", "property": "band gap's change with temperature", "method": {"name": "the non-adiabatic theory of Allen, Heine and Cardona, with r²SCAN's electrons and harmonic phonons from displaced atoms in a supercell, and a learned potential's thermal expansion", "program": "VASP 6.6.1, with our DFT code for the Born charges, the electronic permittivity and the expansion's effect on the gap; UPET 0.3.1 for the learned potentials; phonopy 4.13.0 to test the phonons; and our own scripts for the force constants, the longest polar waves, Fröhlich's estimate and the expansion", "known_error": "In our tests on tetrahedral group IV, III–V and II–VI semiconductors, 12 slopes near 300 K were typically 12% off measurement, mostly too gentle, and 15 zero-point shifts 40% off (most against the values in Miglio et al., arXiv:2011.12765), mostly too large in size, but other crystals may err far more: in LiH the method missed nearly all of the gap's measured fall from 0 to 300 K."}, "notes": ["Each shift, and each change of the cell, is from the static crystal, whose atoms are at rest. A band edge's shift is positive upward in energy. The edges' wave vectors are the ground state's, and a real or warm crystal may order its valleys otherwise. Excitons, spin–orbit coupling and the phonons' anharmonicity are left out.", "The thermal expansion is by the quasi-harmonic approximation to first order, in the learned potential PET-OMAD, on a structure that the potential relaxed and DFT didn't. Its strains are put on the cell that is given, and DFT gives their effect on the gap.", "Such potentials' expansions are typically 10 to 20% off measurement, and sometimes far more.", "The phonons were calculated in one supercell, of 64 atoms and with one wave vector for its electrons, and interpolated to a mesh of 16×16×16, with a correction for longer polar waves.", "The interpolation has the atoms' dipoles but not their quadrupoles, which overstates the piezoelectric coupling to sound, and can steepen the gap's fall by a few hundredths of a meV/K.", "Fröhlich's binding, αħω, is what the field of the polar phonons alone would give a carrier at its band edge, and is only for comparison. Its mass is the square of the mean of √m over directions and over the edge's bands, a polar phonon's energy from the edge.", "The gap at 300 K is the ground state's gap plus the shift, so it has that gap's error.", "The remaining notes are on the crystal's structure and ground state.", "The gap in r²SCAN is typically 20 to 30% too narrow, by our tests."], "structure": {"cell": {"a": 5.677}, "sites": [["Ga", "1a", 0, 0, 0], ["Al", "3c", 0, 0.5, 0.5], ["As", "4e", 0.2504, 0.2504, 0.2504]], "relaxed_in": "r²SCAN", "starting_structure": "an ordered model of a disordered alloy, made by putting other elements into a structure from the Materials Project or the Crystallography Open Database and relaxing it with the learned potential PET-OMat"}, "values": {"slope_at_300_K_meV_per_K": -0.36, "zero_point_shift_meV": -75, "shift_at_300_K_meV": -145, "change_from_0_to_300_K_meV": -70, "band_gap_at_300_K_in_r²SCAN_eV": 1.37, "by_vibrations_at_a_fixed_lattice": {"slope_at_300_K_meV_per_K": -0.32, "zero_point_shift_meV": -60, "shift_at_300_K_meV": -125}, "by_thermal_expansion": {"slope_at_300_K_meV_per_K": -0.04, "zero_point_shift_meV": -15, "shift_at_300_K_meV": -20}, "valence_edge_at_a_fixed_lattice": {"at": "Γ", "slope_at_300_K_meV_per_K": 0.19, "zero_point_shift_meV": 36, "shift_at_300_K_meV": 75}, "conduction_edge_at_a_fixed_lattice": {"at": "R", "slope_at_300_K_meV_per_K": -0.13, "zero_point_shift_meV": -24, "shift_at_300_K_meV": -51}, "frohlich_coupling": {"hole": 0.27, "electron": 0.14}, "frohlich_binding_meV": {"hole": 12, "electron": 6}, "frohlich_mass_m_e": {"hole": 0.55, "electron": 0.16}, "mean_electronic_permittivity": 9.0, "mean_static_permittivity": 10.9, "mean_polar_phonon_meV": 44, "mean_phonon_meV": 28, "rms_displacement_along_one_axis_pm": {"Al": {"0 K": 5.1, "300 K": 8.9}, "Ga": {"0 K": 4.3, "300 K": 9.0}, "As": {"0 K": 4.0, "300 K": 8.3}}, "volume_change_in_a_learned_potential_percent": {"0 K": 0.45, "300 K": 0.59}}, "measured": ["Measured on Ga0.25Al0.75As (alloy, F-43m): band gap 2.0 eV (300 K, indirect, Schottky barrier photoresponse)."], "ground_state": {"method": "r²SCAN", "program": "our DFT code", "energy_above_hull_meV_per_atom": 3, "band_gap_eV": 1.52, "magnetic_order": "none"}, "notes_on_the_results": {"notes": ["A second learned potential, PET-MAD, gives its own expansion, likewise of a structure that it relaxed, which moves the gap by −15 meV at 0 K and −23 meV at 300 K, with a slope of −0.053 meV/K.", "Halving that mesh moves the shifts at 0 and 300 K by 5 and 1 meV, and the slope by 0.02 meV/K.", "In VASP's runs for the vibrations, the gap between the wave vectors of the ground state's edges is 1.51 eV before any shift."]}, "run_times": {"this_property": ["Our DFT code, r²SCAN single point, 8 runs (8 atoms): from 7 s (5×5×5 k-mesh) to 8 s (256 k-points) on 4 vCPUs (AMD EPYC), summing to 58 s.", "Our DFT code, r²SCAN DFPT permittivity and Born charges with their ground state (8 atoms, 5×5×5 k-mesh, 5×5×5 k-mesh for the density and further k-points of its own for the field's response): 31 s on 4 vCPUs (AMD EPYC).", "The learned potential PET-OMAD, relaxation, and quasi-harmonic phonons in supercells (8-atom unit cell): 30 s on 4 vCPUs (AMD EPYC).", "Our DFT code, r²SCAN single point with band energies, 7 runs (8 atoms, 54 k-points, bands at 26 k-points): 8 to 9 s each on 4 vCPUs (AMD EPYC), summing to 59 s.", "The learned potential PET-MAD, relaxation, and quasi-harmonic phonons in supercells (8-atom unit cell): 46 s on 4 vCPUs (AMD EPYC)."]}}